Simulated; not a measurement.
{"formula": "Ca2Ni6AlSi", "space_group": "R-3", "property": "optical response and colour of a metal", "method": {"name": "r²SCAN", "program": "dft", "known_error": "In our tests on 21 metals, its reflectance near 633 nm missed the measured one by 4 percentage points in the median, but by 19 to 28 in copper, TiN and AuAl₂, and in an earlier test by 38 in VN."}, "notes": ["The spectrum is that of independent particles, without local fields or spin–orbit coupling. The free electrons' damping isn't calculated, but taken as 0.1 eV. The transitions between bands are smeared by 0.1 eV, and their lifetimes, which would smooth peaks and dips, are left out.", "A reflectance is a flat surface's at normal incidence, and the colour is that of its mirror reflection in daylight. They and ε are means over polarisations. The film is free-standing and has that mean ε, and the sunlight is AM1.5G. The sphere is far smaller than the wavelength, and a value for a range is a mean over photon energy.", "The lowest plasmon is taken as the first energy at which ε₁ rises through zero with an ε₂ under 2, or under 5 if that zero is sharp. The strongest peak of energy loss can lie far higher. Over 8 eV ε₁ often grazes zero, so the plasmon can be many eV wide, and another zero could have counted. Its energy hasn't been tested against measurement."], "values": {"unscreened_plasma_energy_of_free_electrons_eV": 3.03, "least_unscreened_plasma_energy_over_polarisations_eV": 1.67, "polarisation_of_plasmon_and_onset": "across c", "lowest_plasmon_eV": 12.23, "interband_onset_eV": null, "reflectance_percent": {"450 nm": 52, "550 nm": 56, "633 nm": 56, "650 nm": 56}, "permittivity_at_633_nm": {"ε1": -2.3, "ε2": 17}, "interband_ε2": {"0.5 eV": 69, "0.75 eV": 35, "1 eV": 28, "1.25 eV": 26, "1.5 eV": 23, "2 eV": 17, "3 eV": 10, "5 eV": 5.8}, "plasmonic_quality_−ε1/ε2_at_633_nm": 0.13, "colour_CIELAB": {"L*": 79, "a*": 0, "b*": 4, "C*": 4}, "sunlight_absorbed_by_an_opaque_piece_percent": 41, "daylight_through_a_10_nm_film_percent": 28, "width_of_hyperbolic_range_eV": 0.0, "absorption_of_a_small_sphere_in_water_um2_per_um3": {"400 to 700 nm": 20, "700 to 1350 nm": 5.2}, "mean_interband_ε2_from_800_to_2500_nm": 32}, "structure": {"cell": {"a": 5.995, "c": 15.105}, "sites": [["Ca", "6c", 0, 0, 0.3026], ["Ni", "18f", 0.0514, 0.2517, 0.1327], ["Al", "3a", 0, 0, 0], ["Si", "3b", 0, 0, 0.5]], "relaxed_in": "r²SCAN", "starting_structure": "a calculated one from the Alexandria database"}, "ground_state": {"method": "r²SCAN", "program": "dft", "energy_above_hull_meV_per_atom": 99, "magnetic_order": "none"}, "notes_on_the_results": {"notes": ["The free electrons' plasma energy is 3.03 eV (3.5 across c and 1.7 along c). The plasmon is given for light polarised across c, where the crystal conducts best. With the transitions between bands, the lowest plasmon lies at 12.23 eV, where that polarisation's ε₁ rises through zero and ε₂, with the free electrons' part, is 1.1.", "For light polarised across c, the ε₂ of the transitions between bands is already over 1 at 0.3 eV, the lowest energy that is looked at, so no onset is given. A clear window, in which it stays under 1 just above the plasmon, is looked for only where the plasmon lies under 5 eV.", "At 633 nm, by axis, ε is −6.2 + 15i across c and 5.6 + 21i along c. Depending on the polarisation, it reflects 59% across c and 51% along c, a contrast of 8 points.", "The absorption of a small sphere of it in water has no strong, clear peak between 0.5 and 5 eV, but rises to 71 μm² per μm³ by 5 eV. The sphere's plasmon needs ε₁ near −3.5 and a small ε₂.", "From 0.3 eV, the lowest energy that is looked at, to 2.25 eV, ε₁ is negative for one polarisation and positive for another, and that is the widest of several such stretches. But to count as hyperbolic it has to be larger in size than ε₂ in both, and no such range is 0.05 eV wide. Within that stretch it comes nearest at 0.75 eV, where ε is −33 + 45i across c and 16 + 22i along c."]}, "run_times": {"this_property": ["r²SCAN single point with independent-particle optics (10 atoms, 432 k-points, 157 bands, k·p interpolation between the k-points): 3.6 min on 4 vCPUs (Intel Xeon)."]}}